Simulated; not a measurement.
{"formula": "C13H12ClNO", "space_group": "P2_1", "property": "Bader charges", "method": {"name": "r²SCAN+rVV10, with Bader's analysis of the density", "program": "our DFT code", "known_error": "In our tests on over 100 crystals, our DFT code's and VASP's mean charges of an element differed by 0.01 e in the median, and by about 0.3 e at most, in perchlorates, where our DFT code's match a calculation with all the electrons."}, "notes": ["Sites are numbered by element in the order of the structure's list, and are given only where an element's atoms differ by 0.05 e or more.", "A Bader charge is not an oxidation state: in a salt it's usually smaller, and in an alloy it also counts how the atoms share the space.", "Our own script averages the atoms' charges, and gives any maximum of the density on a bond between two like atoms of a non-metal or metalloid to those atoms.", "The remaining notes are on the crystal's structure and ground state.", "In a crystal of molecules, the gap in r²SCAN+rVV10 was typically 35 to 45% narrower than by G₀W₀ in our tests."], "values": {"mean_charges_e": {"C": 0.06, "H": 0.21, "O": -1.23, "N": -1.36, "Cl": -0.77}, "charges_of_unlike_sites_e": {"C1": -0.02, "C2": -0.03, "C3": -0.03, "C4": 0.02, "C5": -0.02, "C6": 0.02, "C7": -0.03, "C8": -0.03, "C9": 0.48, "C10": 0.48, "C11": 0.0, "C12": -0.01, "C13": -0.04, "H1": 0.09, "H2": 0.1, "H3": 0.15, "H4": 0.07, "H5": 0.59, "H6": 0.1, "H7": 0.09, "H8": 0.08, "H9": 0.51, "H10": 0.11, "H11": 0.1, "H12": 0.59}, "mean_basin_volumes_Å3": {"C": 10.4, "H": 5.1, "O": 20.8, "N": 13.6, "Cl": 32.9}}, "structure": {"cell": {"a": 5.409, "b": 14.589, "c": 6.772, "beta": 99.85}, "sites": [["C", "2a", 0.0073, 0, 0.3166], ["C", "2a", 0.07, 0.0912, 0.0222], ["C", "2a", 0.0799, 0.9282, 0.443], ["C", "2a", 0.1381, 0.0198, 0.1572], ["C", "2a", 0.1329, 0.1777, 0.7217], ["C", "2a", 0.1993, 0.1068, 0.8641], ["C", "2a", 0.2657, 0.1897, 0.5691], ["C", "2a", 0.288, 0.8735, 0.4166], ["C", "2a", 0.3446, 0.9628, 0.1315], ["C", "2a", 0.4055, 0.0487, 0.8438], ["C", "2a", 0.4186, 0.8895, 0.2634], ["C", "2a", 0.4572, 0.5627, 0.3123], ["C", "2a", 0.4733, 0.1325, 0.5539], ["H", "2a", -0.0226, 0.222, 0.7394], ["H", "2a", 0.0186, 0.4122, 0.4345], ["H", "2a", 0.0881, 0.6346, 0.9605], ["H", "2a", 0.1497, 0.5437, 0.6657], ["H", "2a", 0.2169, 0.767, 0.8591], ["H", "2a", 0.2143, 0.2429, 0.4576], ["H", "2a", 0.3441, 0.8177, 0.5208], ["H", "2a", 0.301, 0.5177, 0.3238], ["H", "2a", 0.3888, 0.4356, 0.0448], ["H", "2a", 0.4234, 0.6452, 0.5674], ["H", "2a", 0.4243, 0.3471, 0.7594], ["H", "2a", 0.505, 0.757, 0.868], ["O", "2a", 0.3475, 0.7228, 0.8442], ["N", "2a", 0.4674, 0.98, 0.9775], ["Cl", "2a", 0.1466, 0.3381, 0.1186]], "relaxed_in": "r²SCAN+rVV10", "starting_structure": "a measured one from the Crystallography Open Database"}, "ground_state": {"method": "r²SCAN+rVV10", "program": "our DFT code", "energy_above_hull_meV_per_atom": 159, "magnetic_order": "none"}, "notes_on_the_results": {"notes": ["The remaining notes are on the crystal's structure and ground state.", "Its volume ends 5% smaller than in the measured structure from which it began. The calculation leaves out thermal and zero-point expansion."]}, "run_times": {"this_property": ["Our DFT code, r²SCAN+rVV10 single point with Bader charges (56 atoms, 80 k-points): 26 s on 16 vCPUs (AMD EPYC)."]}}